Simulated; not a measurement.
{"formula": "Fe2P2O7", "space_group": "P2_1/c", "property": "shifts of the vibrations at Γ with pressure", "method": {"name": "harmonic modes at Γ, from force constants by displacements in r²SCAN+U, in cells with 2% less and more volume, with the shape and atoms relaxed, in the same magnetic order", "program": "The DFT code, with our own scripts for the modes and their slopes", "known_error": "We haven't tested a magnet's slopes against measurement, but in 14 insulators without moments, half of 62 measured slopes, all under 10 cm⁻¹ per GPa, were met within 0.4."}, "notes": ["A Grüneisen parameter is −d ln ν/d ln V, and a slope is that times the frequency over the bulk modulus, both at zero pressure and 0 K.", "In our tests, two codes' Grüneisen parameters differed by up to 0.15 for lines above 170 cm⁻¹, and mostly by up to 0.4 for those from 90 to 150, and none under 90 was compared. For a line near 90 cm⁻¹ that pressure softens fast, they were −5.9 and −4.4.", "Polar modes are taken at their transverse frequencies.", "The cell's angles change too, so the axes' changes needn't add up to the volume's.", "The remaining notes are on the crystal's structure and ground state.", "In our tests on oxides, the gap in r²SCAN with a U missed measured ones by 0.5 eV on average, and was about as often too wide as too narrow.", "r²SCAN+U can choose the wrong magnetic order, or give one to a crystal that really has none."], "caution": "The crystal's structure or ground state is in some doubt; see the notes after the results.", "values": {"highest_mode_slope_cm-1_per_GPa": 4.4, "highest_mode_gruneisen_parameter": 0.35, "least_gruneisen_parameter_of_modes_from_50_cm-1": -1.3, "modes": [{"frequency_cm-1": 67, "symmetry": "Bu", "allowed_in": "infrared", "gruneisen_parameter": 9.3, "slope_cm-1_per_GPa": 6.7, "kinetic_energy_and_motion": "O 80%, Fe 16%; bends P₂O₇ groups"}, {"frequency_cm-1": 81, "symmetry": "Au", "allowed_in": "infrared", "gruneisen_parameter": 7.3, "slope_cm-1_per_GPa": 6.3, "kinetic_energy_and_motion": "O 76%, P 17%"}, {"frequency_cm-1": 88, "symmetry": "Ag", "allowed_in": "Raman", "gruneisen_parameter": -0.7, "slope_cm-1_per_GPa": -0.7, "kinetic_energy_and_motion": "Fe 59%, O 29%"}, {"frequency_cm-1": 117, "symmetry": "Ag", "allowed_in": "Raman", "gruneisen_parameter": 3.9, "slope_cm-1_per_GPa": 4.9, "kinetic_energy_and_motion": "Fe 81%"}, {"frequency_cm-1": 123, "symmetry": "Bu", "allowed_in": "infrared", "gruneisen_parameter": -1.3, "slope_cm-1_per_GPa": -1.8, "kinetic_energy_and_motion": "O 87%; bends P₂O₇ groups"}, {"frequency_cm-1": 132, "symmetry": "Au", "allowed_in": "infrared", "gruneisen_parameter": 0.6, "slope_cm-1_per_GPa": 0.8, "kinetic_energy_and_motion": "O 60%, Fe 23%, P 17%"}, {"frequency_cm-1": 135, "symmetry": "Au", "allowed_in": "infrared", "gruneisen_parameter": 0.4, "slope_cm-1_per_GPa": 0.5, "kinetic_energy_and_motion": "Fe 71%, O 27%"}, {"frequency_cm-1": 136, "symmetry": "Bg", "allowed_in": "Raman", "gruneisen_parameter": 2.2, "slope_cm-1_per_GPa": 3.2, "kinetic_energy_and_motion": "Fe 97%"}, {"frequency_cm-1": 152, "symmetry": "Au", "allowed_in": "infrared", "gruneisen_parameter": 1.2, "slope_cm-1_per_GPa": 1.9, "kinetic_energy_and_motion": "O 60%, Fe 36%"}, {"frequency_cm-1": 166, "symmetry": "Bu", "allowed_in": "infrared", "gruneisen_parameter": 2.0, "slope_cm-1_per_GPa": 3.6, "kinetic_energy_and_motion": "Fe 69%, O 22%"}, {"frequency_cm-1": 180, "symmetry": "Ag", "allowed_in": "Raman", "gruneisen_parameter": 0.79, "slope_cm-1_per_GPa": 1.5, "kinetic_energy_and_motion": "Fe 57%, O 30%"}, {"frequency_cm-1": 182, "symmetry": "Bg", "allowed_in": "Raman", "gruneisen_parameter": 0.72, "slope_cm-1_per_GPa": 1.4, "kinetic_energy_and_motion": "Fe 72%, O 17%"}, {"frequency_cm-1": 209, "symmetry": "Bu", "allowed_in": "infrared", "gruneisen_parameter": 0.78, "slope_cm-1_per_GPa": 1.7, "kinetic_energy_and_motion": "O 80%, Fe 17%; bends P₂O₇ groups"}, {"frequency_cm-1": 210, "symmetry": "Ag", "allowed_in": "Raman", "gruneisen_parameter": 0.25, "slope_cm-1_per_GPa": 0.6, "kinetic_energy_and_motion": "O 77%, Fe 19%; turns P₂O₇ groups"}, {"frequency_cm-1": 211, "symmetry": "Au", "allowed_in": "infrared", "gruneisen_parameter": 0.27, "slope_cm-1_per_GPa": 0.6, "kinetic_energy_and_motion": "O 67%, P 20%"}, {"frequency_cm-1": 212, "symmetry": "Bg", "allowed_in": "Raman", "gruneisen_parameter": 0.4, "slope_cm-1_per_GPa": 0.9, "kinetic_energy_and_motion": "O 81%; turns P₂O₇ groups"}, {"frequency_cm-1": 226, "symmetry": "Au", "allowed_in": "infrared", "gruneisen_parameter": 1.22, "slope_cm-1_per_GPa": 2.9, "kinetic_energy_and_motion": "O 50%, Fe 49%"}, {"frequency_cm-1": 228, "symmetry": "Bg", "allowed_in": "Raman", "gruneisen_parameter": 1.11, "slope_cm-1_per_GPa": 2.7, "kinetic_energy_and_motion": "Fe 72%, O 23%"}, {"frequency_cm-1": 233, "symmetry": "Bu", "allowed_in": "infrared", "gruneisen_parameter": 0.7, "slope_cm-1_per_GPa": 1.7, "kinetic_energy_and_motion": "O 44%, Fe 42%"}, {"frequency_cm-1": 244, "symmetry": "Ag", "allowed_in": "Raman", "gruneisen_parameter": 1.9, "slope_cm-1_per_GPa": 4.9, "kinetic_energy_and_motion": "O 54%, Fe 36%; stretches Fe–O"}, {"frequency_cm-1": 247, "symmetry": "Bu", "allowed_in": "infrared", "gruneisen_parameter": 1.33, "slope_cm-1_per_GPa": 3.5, "kinetic_energy_and_motion": "O 56%, Fe 28%, P 16%"}, {"frequency_cm-1": 271, "symmetry": "Bg", "allowed_in": "Raman", "gruneisen_parameter": 1.6, "slope_cm-1_per_GPa": 4.6, "kinetic_energy_and_motion": "O 67%, Fe 21%; turns P₂O₇ groups"}, {"frequency_cm-1": 271, "symmetry": "Au", "allowed_in": "infrared", "gruneisen_parameter": 1.76, "slope_cm-1_per_GPa": 5.1, "kinetic_energy_and_motion": "O 64%, Fe 26%; stretches Fe–O"}, {"frequency_cm-1": 306, "symmetry": "Bu", "allowed_in": "infrared", "gruneisen_parameter": 1.08, "slope_cm-1_per_GPa": 3.5, "kinetic_energy_and_motion": "O 53%, Fe 33%; stretches Fe–O"}, {"frequency_cm-1": 306, "symmetry": "Ag", "allowed_in": "Raman", "gruneisen_parameter": 1.0, "slope_cm-1_per_GPa": 3.3, "kinetic_energy_and_motion": "O 62%, Fe 30%; turns P₂O₇ groups"}, {"frequency_cm-1": 310, "symmetry": "Bg", "allowed_in": "Raman", "gruneisen_parameter": 1.28, "slope_cm-1_per_GPa": 4.2, "kinetic_energy_and_motion": "O 71%, P 21%; turns P₂O₇ groups"}, {"frequency_cm-1": 332, "symmetry": "Au", "allowed_in": "infrared", "gruneisen_parameter": 0.51, "slope_cm-1_per_GPa": 1.8, "kinetic_energy_and_motion": "O 59%, Fe 31%; stretches Fe–O"}, {"frequency_cm-1": 358, "symmetry": "Ag", "allowed_in": "Raman", "gruneisen_parameter": 0.65, "slope_cm-1_per_GPa": 2.5, "kinetic_energy_and_motion": "O 87%; bends P₂O₇ groups"}, {"frequency_cm-1": 361, "symmetry": "Bg", "allowed_in": "Raman", "gruneisen_parameter": 0.8, "slope_cm-1_per_GPa": 3.1, "kinetic_energy_and_motion": "O 82%, P 18%; bends P₂O₇ groups"}, {"frequency_cm-1": 376, "symmetry": "Ag", "allowed_in": "Raman", "gruneisen_parameter": 0.49, "slope_cm-1_per_GPa": 2.0, "kinetic_energy_and_motion": "O 84%; bends P₂O₇ groups"}, {"frequency_cm-1": 389, "symmetry": "Bg", "allowed_in": "Raman", "gruneisen_parameter": 0.5, "slope_cm-1_per_GPa": 2.1, "kinetic_energy_and_motion": "O 89%; bends P₂O₇ groups"}, {"frequency_cm-1": 420, "symmetry": "Au", "allowed_in": "infrared", "gruneisen_parameter": 0.34, "slope_cm-1_per_GPa": 1.5, "kinetic_energy_and_motion": "O 93%; bends P₂O₇ groups"}, {"frequency_cm-1": 429, "symmetry": "Bu", "allowed_in": "infrared", "gruneisen_parameter": 0.44, "slope_cm-1_per_GPa": 2.0, "kinetic_energy_and_motion": "O 96%; bends P₂O₇ groups"}, {"frequency_cm-1": 431, "symmetry": "Ag", "allowed_in": "Raman", "gruneisen_parameter": 0.55, "slope_cm-1_per_GPa": 2.5, "kinetic_energy_and_motion": "O 89%; bends P₂O₇ groups"}, {"frequency_cm-1": 454, "symmetry": "Bg", "allowed_in": "Raman", "gruneisen_parameter": 0.29, "slope_cm-1_per_GPa": 1.4, "kinetic_energy_and_motion": "O 79%, P 16%; bends P₂O₇ groups"}, {"frequency_cm-1": 457, "symmetry": "Bu", "allowed_in": "infrared", "gruneisen_parameter": 0.6, "slope_cm-1_per_GPa": 2.9, "kinetic_energy_and_motion": "O 96%; bends P₂O₇ groups"}, {"frequency_cm-1": 486, "symmetry": "Au", "allowed_in": "infrared", "gruneisen_parameter": 0.6, "slope_cm-1_per_GPa": 3.1, "kinetic_energy_and_motion": "O 88%; bends P₂O₇ groups"}, {"frequency_cm-1": 513, "symmetry": "Bu", "allowed_in": "infrared", "gruneisen_parameter": 0.01, "slope_cm-1_per_GPa": 0.1, "kinetic_energy_and_motion": "O 68%, P 28%; bends P₂O₇ groups"}, {"frequency_cm-1": 514, "symmetry": "Au", "allowed_in": "infrared", "gruneisen_parameter": 0.26, "slope_cm-1_per_GPa": 1.4, "kinetic_energy_and_motion": "O 64%, P 35%; bends P₂O₇ groups"}, {"frequency_cm-1": 522, "symmetry": "Ag", "allowed_in": "Raman", "gruneisen_parameter": 0.11, "slope_cm-1_per_GPa": 0.6, "kinetic_energy_and_motion": "O 70%, P 28%; bends P₂O₇ groups"}, {"frequency_cm-1": 529, "symmetry": "Bg", "allowed_in": "Raman", "gruneisen_parameter": 0.12, "slope_cm-1_per_GPa": 0.7, "kinetic_energy_and_motion": "O 67%, P 30%; bends P₂O₇ groups"}, {"frequency_cm-1": 532, "symmetry": "Au", "allowed_in": "infrared", "gruneisen_parameter": 0.26, "slope_cm-1_per_GPa": 1.5, "kinetic_energy_and_motion": "O 78%, P 20%; bends P₂O₇ groups"}, {"frequency_cm-1": 550, "symmetry": "Bu", "allowed_in": "infrared", "gruneisen_parameter": 0.04, "slope_cm-1_per_GPa": 0.2, "kinetic_energy_and_motion": "O 78%, P 22%; bends P₂O₇ groups"}, {"frequency_cm-1": 556, "symmetry": "Ag", "allowed_in": "Raman", "gruneisen_parameter": 0.13, "slope_cm-1_per_GPa": 0.8, "kinetic_energy_and_motion": "O 71%, P 24%; bends P₂O₇ groups"}, {"frequency_cm-1": 580, "symmetry": "Bg", "allowed_in": "Raman", "gruneisen_parameter": 0.55, "slope_cm-1_per_GPa": 3.4, "kinetic_energy_and_motion": "O 85%; bends P₂O₇ groups"}, {"frequency_cm-1": 582, "symmetry": "Au", "allowed_in": "infrared", "gruneisen_parameter": 0.22, "slope_cm-1_per_GPa": 1.4, "kinetic_energy_and_motion": "O 76%, P 22%; bends P₂O₇ groups"}, {"frequency_cm-1": 593, "symmetry": "Bu", "allowed_in": "infrared", "gruneisen_parameter": 0.53, "slope_cm-1_per_GPa": 3.4, "kinetic_energy_and_motion": "O 69%, P 27%; bends P₂O₇ groups"}, {"frequency_cm-1": 709, "symmetry": "Ag", "allowed_in": "Raman", "gruneisen_parameter": 0.28, "slope_cm-1_per_GPa": 2.1, "kinetic_energy_and_motion": "P 63%, O 37%; stretches P–O symmetrically"}, {"frequency_cm-1": 711, "symmetry": "Bg", "allowed_in": "Raman", "gruneisen_parameter": 0.2, "slope_cm-1_per_GPa": 1.5, "kinetic_energy_and_motion": "P 60%, O 40%; stretches P–O symmetrically"}, {"frequency_cm-1": 938, "symmetry": "Au", "allowed_in": "infrared", "gruneisen_parameter": 0.39, "slope_cm-1_per_GPa": 3.9, "kinetic_energy_and_motion": "O 88%; stretches P–O"}, {"frequency_cm-1": 951, "symmetry": "Bu", "allowed_in": "infrared", "gruneisen_parameter": 0.22, "slope_cm-1_per_GPa": 2.3, "kinetic_energy_and_motion": "O 86%; stretches P–O"}, {"frequency_cm-1": 1037, "symmetry": "Bg", "allowed_in": "Raman", "gruneisen_parameter": 0.33, "slope_cm-1_per_GPa": 3.6, "kinetic_energy_and_motion": "O 80%, P 20%; stretches P–O symmetrically"}, {"frequency_cm-1": 1043, "symmetry": "Ag", "allowed_in": "Raman", "gruneisen_parameter": 0.32, "slope_cm-1_per_GPa": 3.6, "kinetic_energy_and_motion": "O 81%, P 19%; stretches P–O symmetrically"}, {"frequency_cm-1": 1050, "symmetry": "Au", "allowed_in": "infrared", "gruneisen_parameter": -0.02, "slope_cm-1_per_GPa": -0.2, "kinetic_energy_and_motion": "O 58%, P 42%; stretches P–O antisymmetrically"}, {"frequency_cm-1": 1060, "symmetry": "Bu", "allowed_in": "infrared", "gruneisen_parameter": 0.56, "slope_cm-1_per_GPa": 6.3, "kinetic_energy_and_motion": "O 58%, P 42%; stretches P–O antisymmetrically"}, {"frequency_cm-1": 1063, "symmetry": "Ag", "allowed_in": "Raman", "gruneisen_parameter": 0.59, "slope_cm-1_per_GPa": 6.7, "kinetic_energy_and_motion": "O 56%, P 44%; stretches P–O antisymmetrically"}, {"frequency_cm-1": 1091, "symmetry": "Au", "allowed_in": "infrared", "gruneisen_parameter": 0.65, "slope_cm-1_per_GPa": 7.5, "kinetic_energy_and_motion": "O 59%, P 40%; stretches P–O antisymmetrically"}, {"frequency_cm-1": 1091, "symmetry": "Ag", "allowed_in": "Raman", "gruneisen_parameter": 0.28, "slope_cm-1_per_GPa": 3.3, "kinetic_energy_and_motion": "O 58%, P 42%; stretches P–O antisymmetrically"}, {"frequency_cm-1": 1095, "symmetry": "Bg", "allowed_in": "Raman", "gruneisen_parameter": 0.61, "slope_cm-1_per_GPa": 7.1, "kinetic_energy_and_motion": "O 58%, P 42%; stretches P–O antisymmetrically"}, {"frequency_cm-1": 1101, "symmetry": "Bu", "allowed_in": "infrared", "gruneisen_parameter": 0.32, "slope_cm-1_per_GPa": 3.8, "kinetic_energy_and_motion": "O 76%, P 24%; stretches P–O antisymmetrically"}, {"frequency_cm-1": 1108, "symmetry": "Bg", "allowed_in": "Raman", "gruneisen_parameter": 0.27, "slope_cm-1_per_GPa": 3.2, "kinetic_energy_and_motion": "O 58%, P 42%; stretches P–O antisymmetrically"}, {"frequency_cm-1": 1114, "symmetry": "Au", "allowed_in": "infrared", "gruneisen_parameter": 0.53, "slope_cm-1_per_GPa": 6.3, "kinetic_energy_and_motion": "O 94%; stretches P–O antisymmetrically"}, {"frequency_cm-1": 1181, "symmetry": "Bu", "allowed_in": "infrared", "gruneisen_parameter": 0.35, "slope_cm-1_per_GPa": 4.4, "kinetic_energy_and_motion": "O 73%, P 27%; stretches P–O antisymmetrically"}], "bulk_modulus_GPa": 94, "percent_change_of_axes_for_1_percent_of_volume": {"a": 0.36, "b": 0.02, "c": 0.66}}, "structure": {"cell": {"a": 4.509, "b": 9.991, "c": 5.459, "beta": 97.06}, "sites": [["Fe", "4e", 0.3853, 0.1568, 0.5992], ["P", "4e", 0.1444, 0.6104, 0.3452], ["O", "2a", 0, 0, 0], ["O", "4e", 0.1114, 0.2004, 0.2603], ["O", "4e", 0.288, 0.5381, 0.1432], ["O", "4e", 0.3793, 0.6812, 0.524]], "relaxed_in": "r²SCAN+U (U = 2.5 eV on Fe)", "starting_structure": "a measured one from the Crystallography Open Database"}, "ground_state": {"method": "r²SCAN+U", "program": "dft", "energy_above_hull_meV_per_atom": 0, "magnetic_order": "antiferromagnetic"}, "notes_on_the_results": {"notes": ["A separate calculation of its harmonic spectrum, by frozen waves, found no imaginary mode at its own wavevectors.", "The remaining notes are on the crystal's structure and ground state.", "Its volume ends 7% larger than in the measured structure from which it began, which is beyond the usual error."]}, "run_times": {"this_property": ["r²SCAN+U relaxation in a fixed cell, 9 runs (22 atoms, 168 k-points, spin-polarised): from 2.2 min to 3.4 min (both of those: 4 steps) on 16 vCPUs (AMD EPYC), summing to 24 min.", "r²SCAN+U finite-difference Γ-point phonons with their ground state, 3 runs (22 atoms, 40 k-points, spin-polarised): 19 to 34 min each on 16 vCPUs (Intel Xeon), summing to 76 min.", "Together these used 27 vCPU-hours."]}}